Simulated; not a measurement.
{"formula": "CrNiRuRh", "space_group": "Pmmm", "property": "magnetic ground state among collinear orders", "method": {"name": "r²SCAN", "program": "dft", "known_error": "On metals of V to Ni other than oxides and halides in our tests, it told rightly whether a magnet has a net moment or is an antiferromagnet in 82 of 96, made strong magnets' net moments 14% too large on average, and gave moments to 13 of 22 that have no magnetic order. Its competing phases and elements may have used any of our builds. Put on one zero, their energies agreed within 0.13 meV per atom in nine of ten, but about one magnetic run in fifty ended in another state."}, "notes": ["The moments are spins alone, and a site's is that within a sphere whose radius is about 0.4 of its atom's shortest bond.", "Moments that are too large can reverse the polarisation's sign, as they do in iron.", "r²SCAN puts the magnetic metals Cr, Fe and Co too low in energy beside many of their compounds, so one that has been made can seem unstable, most of all where that element is among its competing phases.", "In our tests r²SCAN made most magnetic metals' net moments too large, a few by over half. A weak moment can be several times too large, and even a large one may not be real."], "caution": "Some of these results are doubtful; see the notes after them.", "structure": {"cell": {"a": 3.653, "b": 3.735, "c": 3.78}, "sites": [["Cr", "1a", 0, 0, 0], ["Ni", "1g", 0, 0.5, 0.5], ["Ru", "1f", 0.5, 0.5, 0], ["Rh", "1d", 0.5, 0, 0.5]], "relaxed_in": "r²SCAN", "starting_structure": "a calculated one from the Alexandria database"}, "values": {"magnetic_order": "ferrimagnetic", "kind_of_order_is_decided_in_this_method": true, "net_moment_μB_per_formula_unit": 0.19, "magnetisation_T": 0.044, "site_moments_μB": {"Cr": -2.58, "Ni": 0.84, "Ru": 1.45, "Rh": 0.63}, "spin_polarisation_at_fermi_level_percent": -42, "list_of_orders": [{"order": "the ground state's order (spins opposed in all of the Cr–Ru pairs at 2.61 Å, none of the Cr–Cr pairs at 3.65 Å, none at 3.73 Å and none at 3.78 Å)", "energy_meV_per_magnetic_atom": 0}, {"order": "spins opposed in all of the Cr–Cr pairs at 3.65 Å, all at 3.73 Å and all at 3.78 Å (no moment on Ru)", "energy_meV_per_magnetic_atom": 49}, {"order": "spins opposed in all of the Cr–Cr pairs at 3.65 Å, none at 3.73 Å and none at 3.78 Å (no moment on Ru)", "energy_meV_per_magnetic_atom": 65}]}, "ground_state": {"method": "r²SCAN", "program": "dft", "energy_above_hull_meV_per_atom": 83}, "notes_on_the_results": {"notes": ["By their coarse meshes of k-points, the list's energies can be several meV off.", "The polarisation is averaged over about 0.1 eV, and is negative since it favours the minority spin.", "Spins are opposed in all of the Cr–Ru pairs at 2.61 Å and in none of the Ni–Ru pairs at 2.63 Å.", "This is the lowest state found from 13 collinear starts. The list's distances and energies, per Cr or Ni or Ru atom, are from rougher runs with fewer k-points, on the structure relaxed from parallel spins. Some spins of a parallel start turned over by themselves, so there is no relaxed parallel state to compare with. The list leaves out further states, from +72 up.", "The ground state leaves out spin–orbit coupling, which is strong on Ru, and can change or remove the moments, and with them the order and any gap."]}}